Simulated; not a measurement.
{"formula": "Ca0.375Sr0.625V4O9", "space_group": "P4/n", "property": "random alloy", "of": {"alloy": "Ca1-xSrxV4O9", "x": 0.625}, "method": {"name": "r²SCAN+U (U = 1 eV on V) on a special quasirandom cell of 112 atoms, at 0 K and without the entropy of mixing; the gap is HSE06's without spin–orbit coupling, from that cell's highest filled level to its lowest empty one", "program": "The DFT code, and icet 4.0 for the arrangement", "known_error": "In our tests on seven magnetic oxides of Ti or V, HSE06's gap was 0.9 to 2.2 eV wider than the measured one."}, "notes": ["The gap is that of one small arrangement, whose outermost levels may lie on a few atoms, so it can differ in a larger cell.", "In our tests two codes' mixing energies differed by up to 1.3 meV per atom, which here would be 0.08 eV in the interaction parameter.", "HSE06 can hold up the moments of an open d shell, and open a false gap in a compound that is really a metal, or make a real gap far too wide.", "r²SCAN+U can choose the wrong magnetic order for an end member, or give one to a crystal that really has none.", "The cell holds only 3 Ca atoms, so it is a rough stand-in for a random alloy.", "The distances are means over each shared site's 8 nearest atoms.", "The formation energy is relative to fcc Sr (ferromagnetic in r²SCAN, unlike the real metal; the moments lower that metal by about 8 meV per Sr atom), fcc Ca, V's fitted energy and O₂'s fitted energy."], "caution": "Some of these results are doubtful; see the notes after them.", "structure": {"origin_choice": 2, "cell": {"a": 8.342, "c": 5.173}, "sites": [[{"Ca": 0.375, "Sr": 0.625}, "2c", 0.25, 0.25, 0.348], ["V", "8g", 0.0374, 0.6587, 0.1249], ["O", "2a", 0.25, 0.75, 0], ["O", "8g", -0.0049, 0.3253, 0.5699], ["O", "8g", 0.0424, 0.1428, 0.0313]], "relaxed_in": "r²SCAN+U", "starting_structure": "one between the relaxed CaV4O9 and SrV4O9, both begun in the structure of CaV4O9, which is a measured one from the Crystallography Open Database"}, "values": {"band_gap_eV": 3.99, "mixing_energy_meV_per_atom": 1.9, "interaction_parameter_eV_per_shared_site": 0.112, "formation_energy_eV_per_atom": -2.653, "net_spin_moment_μB_per_atom": 0.0, "mean_sizes_of_spin_moments_in_atomic_spheres_μB": {"V": 0.7}, "density_g_per_cm3": 3.85, "volume_Å3_per_atom": 12.86, "volume_above_vegards_law_percent": -0.5, "mean_nearest_neighbour_distances_Å": {"Ca–O": 2.46, "Sr–O": 2.56}}, "ground_state": {"method": "r²SCAN+U", "program": "dft", "energy_above_hull_meV_per_atom": 16}, "notes_on_the_results": {"notes": ["Among measured and predicted phases the hull is of Sr2V3O9 (Cc), V5O9 (P1), CaV2O5 (Pmmn) and VO2 (P2_1/c), and lies 14 meV per atom below the end members in this structure, from which the mixing energy is taken.", "The cell's spins were started in the antiferromagnetic order that was found for SrV4O9, with its ions' orbitals filled as in the end members. No other start was tried, so a lower state may exist, and a real alloy's spins may be disordered. The mixing energy is taken from each end member's own lowest state, which for CaV4O9 is antiferromagnetic.", "A U can give moments to a compound with one d electron that really has none, as it does the metal SrVO₃, and VO₂, whose ions really pair. An end member here has similarly small moments, so the alloy's values may share that doubt.", "The structure is the supercell's average, in CaV4O9's symmetry, and the atoms lie up to 0.09 Å from its sites. A learned potential took the relaxation's first steps, and DFT finished it."]}, "run_times": {"this_property": ["The learned potential PET-OMat, first guess at the structure, which DFT may not use, 2 runs (28 atoms): 14 to 18 s each on 4 vCPUs.", "r²SCAN+U single point, 15 runs: from 8 s (28 atoms, 24 k-points, light settings) to 93 s (28 atoms, 128 k-points, spin-polarised) on 4 vCPUs, summing to 6.7 min.", "r²SCAN+U single point, 23 runs (spin-polarised): from 10 s (28 atoms, 24 k-points, light settings) to 74 s (28 atoms, 128 k-points) on 16 vCPUs (AMD EPYC), summing to 7.0 min.", "r²SCAN+U search for the lowest filling of the orbitals, 5 runs (spin-polarised, light settings): from 29 s to 86 s (both of those: 28 atoms, 8 k-points) on 4 vCPUs (Intel Xeon), summing to 4.3 min.", "r²SCAN+U relaxation, 3 runs (spin-polarised): from 16 s (28 atoms, 24 k-points, 7 steps) to 34 s (28 atoms, 24 k-points, 5 steps) on 16 vCPUs (AMD EPYC), summing to 71 s.", "r²SCAN+U single point with band energies (56 atoms, 64 k-points, bands at 29 k-points, spin-polarised): 5 s on one H100 GPU.", "r²SCAN+U single point with band energies (56 atoms, 64 k-points, bands at 11 k-points, spin-polarised): 1.8 min on 4 vCPUs (Intel Xeon 6975P-C).", "r²SCAN+U single point, 11 runs (28 atoms): from 12 s (24 k-points, light settings) to 33 s (24 k-points, spin-polarised, light settings) on 4 vCPUs (Intel Xeon), summing to 4.7 min.", "r²SCAN+U single point, 30 runs (spin-polarised): from 9 s (28 atoms, 24 k-points, light settings) to 9.4 min (112 atoms, 36 k-points) on 16 vCPUs (Intel Xeon), summing to 19 min.", "r²SCAN+U relaxation, 5 runs (spin-polarised): from 16 s (28 atoms, 16 k-points, 6 steps) to 3.7 min (112 atoms, 8 k-points, 5 steps) on 16 vCPUs (Intel Xeon), summing to 4.8 min.", "r²SCAN+U single point with band energies, 4 runs (spin-polarised): from 57 s (28 atoms, 128 k-points, bands at 48 k-points) to 18 min (112 atoms, 36 k-points, bands at 48 k-points) on 16 vCPUs (Intel Xeon), summing to 33 min.", "The learned potential PET-OMat, relaxations of the shaken end members, with the choice of their supercell (112 atoms): 36 s on 4 vCPUs (Intel Xeon).", "icet and the learned potential PET-OMat, search for a special quasirandom structure, and its relaxation to start DFT from (112 atoms): 37 s on 4 vCPUs (Intel Xeon).", "HSE06 single point (112 atoms, 4 k-points, spin-polarised): 3.2 min on 32 vCPUs (Intel Xeon).", "Together these used 20 vCPU-hours and 5 s of an H100.", "Its runs, timed or not, include those on its pure end members."]}}